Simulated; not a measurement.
{"formula": "Cu2Cd3Br8", "space_group": "C2/m", "property": "effective masses", "method": {"name": "r²SCAN+rVV10 without spin–orbit coupling or phonons, as the bare bands' conductivity masses, averaged over each edge's carriers at 300 K", "program": "The DFT code and BoltzTraP2 26.3.1"}, "notes": ["The layers lie in the bc plane.", "A carrier's mass is the harmonic mean over directions.", "The distance to the next band is the least at one k-point, among the states within 0.1 eV of the edge.", "Coordinates of k are in the reciprocal axes of the conventional cell.", "The remaining notes are on the crystal's structure and ground state.", "r²SCAN binds monovalent Cu in halides too weakly against divalent Cu and the metal, by 0.3 to 0.5 eV for each Cu atom in our tests against measurement. So it makes the real CuCl, CuBr and CuI unstable, and halides with less Cu too stable.", "r²SCAN+rVV10 puts Cu's and Ag's filled d levels too high, so such a compound's gap is typically 1 to 2 eV too narrow, and can close."], "caution": "Some of these results are doubtful; see the notes after them.", "values": {"electron_mass_mₑ": 0.28, "electron_masses_by_direction_mₑ": {"along b": 0.26, "along c": 0.26, "normal to the bc plane": 0.31}, "electron_mass_within_layers_mₑ": 0.26, "electron_density_of_states_mass_mₑ": 0.27, "effective_density_of_conduction_states_at_300_K_per_cm3": 3.5e+18, "conduction_bottom_at": "Γ", "distance_to_the_next_conduction_band_eV": 0.72, "hole_mass_mₑ": 3.0, "hole_masses_by_direction_mₑ": {"along b": 1.4, "at 2° from c": 3.9, "at 2° from the normal to the bc plane": 38}, "hole_mass_within_layers_mₑ": 2.1, "hole_density_of_states_mass_mₑ": 4.4, "effective_density_of_valence_states_at_300_K_per_cm3": 2.4e+20, "valence_top_at": "zone-boundary point k = (1, 0, 0)", "distance_to_the_next_valence_band_eV": 0.03}, "structure": {"cell": {"a": 13.456, "b": 7.965, "c": 6.894, "beta": 110.08}, "sites": [["Cu", "4i", 0.3963, 0, 0.9308], ["Cd", "2a", 0, 0, 0], ["Cd", "4h", 0, 0.2525, 0.5], ["Br", "4i", 0.1248, 0, 0.75], ["Br", "4i", 0.3728, 0, 0.2568], ["Br", "8j", 0.1258, 0.2439, 0.2551]], "relaxed_in": "r²SCAN+rVV10", "starting_structure": "a calculated one from the Alexandria database"}, "ground_state": {"method": "r²SCAN+rVV10", "program": "dft", "energy_above_hull_meV_per_atom": 18, "magnetic_order": "none"}, "notes_on_the_results": {"notes": ["The gap of these bands, 1.73 eV, is well under HSE06's with spin–orbit coupling, 2.89, so a light band's mass is probably too light."], "on_the_method": {"known_error": "We have no test on bands as narrow as its holes', whose masses depend strongly on the functional, and whose real carriers often hop as small polarons."}}, "run_times": {"this_property": ["r²SCAN+rVV10 single point with band energies, 6 runs (13 atoms, 30 k-points): from 5 s (bands at 50 k-points) to 39 s (bands at 320 k-points) on 16 vCPUs, summing to 2.4 min.", "BoltzTraP2, band interpolation and Boltzmann transport (13 atoms, 6 bands, 580 irreducible k-points): 27 s on 4 vCPUs (AMD EPYC).", "Together these used 40 vCPU-minutes."]}}